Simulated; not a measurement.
{"formula": "YAcGeO5", "space_group": "C2/c", "property": "orbital make-up of the electronic states", "method": {"name": "r²SCAN, with Löwdin's projections of the states", "program": "our DFT code", "known_error": "In our tests on 61 crystals, our DFT code and VASP agreed within 0.05 eV on a centre and 1 point on a share nine times in ten, but another choice of orbitals often changes a share by 10 to 60% of itself, and typically moves a centre by 0.1 eV, or by 0.3 for an early metal's d and 0.7 for a metal's p."}, "notes": ["Our DFT code projects the states on free atoms' orbitals, made orthogonal by Löwdin's method, and our own script averages over energy, so counts and shares are approximate.", "A shell's centre is the mean energy of the middle 80% of its filled states, over all its element's atoms, and its marks are the means around their 10% and 90% points. Its count includes its share of the bonds, so a formally empty shell has one too.", "What a shell has below the lowest energy that is counted, as in the 2s bands of N, O and F, is left out, so its count can be short.", "Energies are from the valence-band top, and states are counted down to −12 eV, or −17 for Ge 4s. A shell may have gaps between its marks, so its centre is a mean and needn't be a level. Weight in a distant band can pull a mark far out, and the centre too.", "The shares of the highest filled and the lowest empty state are means over any states that are degenerate with them. Those within 0.3 eV can differ, since a flatter band nearby can outweigh that state.", "The d shells of Y and Ac are wide enough to take in part of the neighbours' states, so their weight in the filled states can be too high.", "The f shell of Ac is empty in the free atom, so its count is mixed in from other states, and its weight in the filled states depends much on the projection.", "The values leave out spin–orbit coupling.", "The remaining notes are on the crystal's structure and ground state.", "The gap in r²SCAN is typically 20 to 30% too narrow, by our tests."], "caution": "Some of these results are doubtful; see the notes after them.", "values": {"filled_shells": {"Y 4d": {"electrons_per_atom": 1.2, "centre_eV": -2.25, "lower_mark_eV": -4.6, "upper_mark_eV": -0.8}, "Ac 6d": {"electrons_per_atom": 1.0, "centre_eV": -2.42, "lower_mark_eV": -4.4, "upper_mark_eV": -1.0}, "Ac 5f": {"electrons_per_atom": 0.4, "centre_eV": -1.84, "lower_mark_eV": -4.7, "upper_mark_eV": -0.4}, "Ge 4s": {"electrons_per_atom": 0.5, "centre_eV": -6.68, "lower_mark_eV": -6.8, "upper_mark_eV": -6.5}, "Ge 4p": {"electrons_per_atom": 1.0, "centre_eV": -3.89, "lower_mark_eV": -4.3, "upper_mark_eV": -3.1}, "O 2p": {"electrons_per_atom": 4.9, "centre_eV": -2.0, "lower_mark_eV": -4.5, "upper_mark_eV": -0.6}}, "shares_within_0.3_eV_of_the_valence_band_top_percent": {"O 2p": 88, "Ac 6d": 2, "Ac 5f": 2, "Y 4d": 1, "the rest": 6}, "shares_within_0.3_eV_of_the_conduction_band_bottom_percent": {"Ge 4s": 15, "O 2p": 9, "Y 4d": 6, "Ac 6d": 3, "the rest": 67}, "shares_of_the_highest_filled_state_percent": {"O 2p": 90, "Ac 6d": 2, "Ac 5f": 2, "the rest": 5}, "shares_of_the_lowest_empty_state_percent": {"Ge 4s": 14, "Y 4d": 6, "O 2p": 6, "Ac 6d": 3, "the rest": 71}}, "structure": {"cell": {"a": 7.076, "b": 9.787, "c": 7.548, "beta": 110.38}, "sites": [["Y", "4a", 0, 0, 0], ["Ac", "4e", 0, 0.3346, 0.25], ["Ge", "4e", 0, 0.6797, 0.25], ["O", "4e", 0, 0.0993, 0.25], ["O", "8f", 0.1146, 0.2145, 0.6266], ["O", "8f", 0.1644, 0.4304, 0.9209]], "relaxed_in": "r²SCAN", "starting_structure": "a calculated one from the Alexandria database"}, "ground_state": {"method": "r²SCAN", "program": "our DFT code", "energy_above_hull_meV_per_atom": 39, "magnetic_order": "none"}, "notes_on_the_results": {"notes": ["The rest of the states lies in shells that aren't named, such as most elements' outer s, or in no orbital, as between the atoms. At the conduction-band bottom it is so large that the named shells are a poor description. Most metals' empty p shells aren't projected on, so their neighbours' counts and shares take in part of that weight."]}, "run_times": {"this_property": ["Our DFT code, r²SCAN single point with density of states (16 atoms, 100 k-points, 800-point k-mesh for the density of states): 73 s on 16 vCPUs (Intel Xeon)."]}}